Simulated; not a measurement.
{"formula": "ZnTaNbO6", "space_group": "P-31c", "property": "band gap", "method": {"name": "HSE06, without phonons or spin–orbit coupling, but for the values that name the coupling", "program": "dft"}, "notes": ["HSE06's band edges were sought on its k-mesh, at points where the ground state's bands lie at or near their edges, and where its own levels pointed to a narrower gap. So a place that symmetry doesn't fix is usually taken from those bands, and is only rough.", "The change that spin–orbit coupling makes to the gap is from HSE06 made self-consistent with it.", "Coordinates of k are in the reciprocal axes of the conventional cell."], "caution": "The crystal's structure or ground state is in some doubt; see the notes after the results.", "structure": {"cell": {"a": 5.186, "c": 8.923}, "sites": [["Zn", "2b", 0, 0, 0], ["Ta", "2c", "1/3", "2/3", 0.25], ["Nb", "2d", "2/3", "1/3", 0.25], ["O", "12i", 0.0005, 0.3504, 0.1323]], "relaxed_in": "r²SCAN", "starting_structure": "a calculated one from the Alexandria database"}, "values": {"band_gap_eV": 4.49, "gap_type": "indirect", "valence_top_at": "near k = (0.25, 0, 0)", "conduction_bottom_at": "near k = (0.34, 0.31, 0.46)", "least_direct_gap_eV": 4.65, "least_direct_gap_at": "near k = (0.31, 0.29, 0.46)", "band_gap_with_spin_orbit_eV": 4.48, "least_direct_gap_with_spin_orbit_eV": 4.65}, "ground_state": {"method": "r²SCAN", "program": "dft", "energy_above_hull_meV_per_atom": 102, "band_gap_eV": 3.43, "band_gap_with_spin_orbit_eV": 3.43, "magnetic_order": "none"}, "notes_on_the_results": {"notes": ["The remaining notes are on the crystal's structure and ground state.", "Another structure of this formula, one built by analogy with a form of MnTaNbO₆, in space group P2_12_12, lies 102 meV per atom below the crystal."], "on_the_method": {"known_error": "In our tests on 35 oxides of early transition metals to which it gave over 4 eV, HSE06's gap was always wider than the measured one, mostly an edge of absorption, by 1.0 eV on average."}}, "run_times": {"this_property": ["HSE06 single point with band energies, 2 runs (18 atoms): 22 s (32 k-points, bands at 2 k-points) and 27 s (48 k-points, bands at 4 k-points) on 16 vCPUs (AMD EPYC).", "HSE06+SOC single point with band energies (18 atoms, 32 k-points, bands at 2 k-points): 3.1 min on 16 vCPUs (AMD EPYC).", "Together these used 62 vCPU-minutes."]}}